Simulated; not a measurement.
{"formula": "Si", "space_group": "Cmcm", "property": "spin–orbit splittings at the band edges", "method": {"name": "r²SCAN with spin–orbit coupling", "program": "dft", "known_error": "In our tests on 11 semiconductors with no atom heavier than tellurium, r²SCAN's split-off energies were typically 5% under the measured ones (in Carrier and Wei, arXiv:cond-mat/0403409), while its gaps are usually too narrow, and its spin splittings have had only one test against measurement (Sakano et al., arXiv:1205.3005)."}, "notes": ["The bands, and so the gap, were made self-consistent with spin–orbit coupling, with no atom moved.", "The crystal has an inversion, which with time reversal keeps every level twofold, so no band's spins are split.", "Coordinates of k are in the reciprocal axes of the conventional cell."], "caution": "The crystal's structure or ground state is in some doubt; see the notes after the results.", "values": {"r²SCAN_gap_without_the_coupling_eV": 0.7, "r²SCAN_gap_with_the_coupling_eV": 0.69, "valence_top_at": "zone-boundary point k = (0, 1, 0)", "conduction_bottom_at": "near k = (0, 0.77, 0)", "valence_spin_splitting_meV": 0, "valence_spin_splitting_coefficient_α_eV_Å": 0, "conduction_spin_splitting_meV": 0, "conduction_spin_splitting_coefficient_α_eV_Å": 0}, "measured": ["Measured: band gap 1.3 eV (Si24, orthorhombic, direct, approximate value).", "Measured: band gap 1.29 eV (powder, optical absorption edge)."], "structure": {"cell": {"a": 3.83, "b": 10.719, "c": 12.685}, "sites": [["Si", "8f", 0, 0.0287, 0.0906], ["Si", "8f", 0, 0.2427, 0.0549], ["Si", "8f", 0, 0.4287, 0.1573]], "relaxed_in": "r²SCAN", "starting_structure": "a calculated one from the Materials Project"}, "ground_state": {"method": "r²SCAN", "program": "dft", "energy_above_hull_meV_per_atom": 110, "magnetic_order": "none"}, "notes_on_the_results": {"notes": ["Without the coupling, neither edge is a threefold level that lies clear of the other bands, so no split-off energy is given.", "The remaining notes are on the crystal's structure and ground state.", "Another structure of this formula, a measured one (COD 4104917) in space group Fd-3m, lies 110 meV per atom below the crystal.", "At its size, the gap in r²SCAN is typically 20 to 40% too narrow, by our tests, and can be under half the real one."]}, "run_times": {"this_property": ["r²SCAN+SOC single point with band energies (12 atoms, 80 k-points, with a search for the band edges): 53 s on 16 vCPUs (AMD EPYC)."]}}